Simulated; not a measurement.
{"step": "Hf(N(CH3)2)2(NH2)(Cp)* → Hf(N(CH3)2)2Cp(NH)* + H*", "abbreviations": {"Cp": "cyclopentadienyl, C5H5"}, "face": "HfN(100)", "about": "Part of a network of reactions for the thermal atomic layer deposition of HfN on itself. The slab was cut from the crystal at rev-vdW-DF2's lattice (a = 4.529 Å), and is 6.9 Å thick, with its lowest 50% of atoms held and Hf and N outermost. In rev-vdW-DF2 it had the lowest surface energy of 6 endings with the film's own formula, of 6 low-index faces that aren't polar, each in its smallest cell. In rev-vdW-DF2's tests of this slab with Cl, CO and an adatom, a finer k-mesh than the energies' moved an energy of adsorption by up to 0.02 eV (1.1%), a wider cell (where the site was the same) by 0.01 eV (0.6%), and more held layers by 0.07 eV (3.0%), where the percentages are of those energies' mean size. Its low work function can bring the program's warning of density in the vacuum, but 7.5 Å more vacuum moved the energies of NH₃, NH₂ and Br by at most 0.001 eV (0.1% of their binding). Vibrations are taken on a rigid slab, so by the reduced mass the stretch of a bond to one of its N, other than H's, can be a quarter or more too low.", "method": "Plane-wave PAW DFT in our DFT code. rev-vdW-DF2 made the structures and vibrations, from starts that learned potentials proposed, and r²SCAN+rVV10, optB88-vdW and RPBE are single points on those structures. optB88-vdW is close kin to rev-vdW-DF2, so their agreement shows little, and RPBE has no dispersion, so it binds large fragments too weakly. A star marks what is adsorbed. Each fragment is alone in its cell on a clean face, where a film that grows is crowded and rough. Energies are electronic, with no zero-point energy unless they say so. The slab is Hf60N60, with its lowest 60 atoms held, in a cell of 1.54 nm² by 25 Å, with a dipole correction. Its k-mesh is 2×2 shifted for structures and 3×3 shifted for energies, which are extrapolated from a Gaussian smearing of 0.2 eV. Each energy had a search for lower electronic states. rev-vdW-DF2's also tested for a magnet, and the other methods have spin only where it found one. Wavenumbers are with the slab held still, so by the reduced mass the stretch of a bond to one of its atoms is too low, by up to about half where that atom is much the lighter. Reactants and products are each at their lowest found, and apart, from runs that aren't among those timed here. Atoms count as bonded within 1.22 times the sum of their covalent radii plus 0.1 Å, and hollows of different stacking aren't told apart.", "search": "The learned potential PET-MAD began 18 scans and 40 guesses with the bonds half made, and refined the lowest, which it also tried at 24 other places. Another learned potential climbed from 32 copies of the lowest tops. DFT tried 1 of the lowest paths, and a lower one may exist. Moves between sites and conformers are taken to be faster than the step. One calculator jumped between all these structures, which is the likely cause of any warning on its trajectory's energy.", "known_errors": ["Against 15 barriers of small molecules on Ru, Rh, Ir and NiAl, derived from measurements (three are those of functionals that match molecular beams, one of them RPBE), the mean absolute error was 0.41 eV (46% of the mean size) in rev-vdW-DF2, 0.50 (55%) in r²SCAN+rVV10, 0.35 (39%) in optB88-vdW and 0.16 (18%) in RPBE. On average rev-vdW-DF2 put the 7 from the gas 0.56 eV (77%) too low, the 5 splittings on the surface 0.29 eV (31%) too low and the 3 recombinations 0.28 eV (22%) too high. In rev-vdW-DF2, 29 differences between them of over 0.2 eV (0.87 on average) were 58% off, and 86% had the right sign. So rev-vdW-DF2 missed our pass mark (0.2 eV and 25%, with differences under 50% off and 85% right in sign). RPBE met it. Trends between faces are barely tested. No measured case had a halogen, a precursor or a large ligand, or was on Mo or a silicide.", "In all 26 whole reactions that were checked against tabulated enthalpies (of metal halides, carbonyls and RuO₄), all four methods put the way from the gaseous precursor to the film too far uphill, by a mean 1.6 to 1.9 eV a molecule (47% to 57% of the mean size). Their spread doesn't show this error, and how it's shared among the steps is unknown.", "A random 162 steps were searched again on PET-MAD alone, about three times as hard and from another seed. In rev-vdW-DF2 its top was over 0.1 eV lower (about 14% of a typical barrier) in 24, and that much higher in 11. Only 10 of the lower ones were converged saddles that lead to the products, and those were at most 0.5 eV lower.", "As a test of the program alone, VASP made r²SCAN+rVV10 single points on the same structures for 1099 steps of smaller fragments without spin. Its barriers differed from our DFT code's by a mean 0.004 eV (0.6% of their mean size), and by at most 0.03."], "outcome": "The top is a saddle that was converged on DFT's forces, with a negative curvature along its mode. DFT relaxations from its two sides gave the structures before and after it. Those could stop at 0.05 eV/Å, so either may be a shelf and no true minimum.", "top_above_the_reactants_eV": {"rev-vdW-DF2": 0.89, "r²SCAN+rVV10": 0.9, "optB88-vdW": 0.9, "RPBE": 0.82, "range": "0.08 eV, 9% of their mean size (0.01 eV without RPBE)"}, "reaction_energy_eV": {"rev-vdW-DF2": -0.57, "r²SCAN+rVV10": -0.8, "optB88-vdW": -0.71, "RPBE": -0.71, "range": "0.23 eV, 33% of their mean size (0.23 eV without RPBE)", "signs": "agree"}, "rates": {"about": "By transition-state theory, at kT/h over the highest in free energy of the top and the two sides, with no tunnelling, diffusion or count of equivalent paths. Where two fragments meet, a constant is per site, and is to be multiplied by both coverages. The adsorbate's atoms vibrate harmonically on a rigid slab, with imaginary modes and those under 50 cm⁻¹ raised to that, which understates the entropy of what is loosely bound.", "°C": [200, 300, 400], "forward": {"rev-vdW-DF2_zero_point_change_to_the_top_eV": -0.17, "rev-vdW-DF2_prefactor_over_the_top_at_300_°C_per_s": "1.4e+13", "log10_rate_constant_per_s": {"rev-vdW-DF2": [5.4, 6.8, 7.8], "r²SCAN+rVV10": [5.3, 6.7, 7.7], "optB88-vdW": [5.3, 6.7, 7.7], "RPBE": [6.2, 7.4, 8.3], "range": [0.9, 0.7, 0.6], "range_without_RPBE": [0.1, 0.1, 0.1]}}, "backward": {"rev-vdW-DF2_zero_point_change_to_the_top_eV": 0.01, "rev-vdW-DF2_prefactor_over_the_top_at_300_°C_per_s": "1.3e+13", "log10_rate_constant_per_s": {"rev-vdW-DF2": [-2.6, 0.2, 2.1], "r²SCAN+rVV10": [-5.1, -1.9, 0.4], "optB88-vdW": [-4.2, -1.1, 1.0], "RPBE": [-3.3, -0.4, 1.6], "range": [2.5, 2.1, 1.7], "range_without_RPBE": [2.5, 2.1, 1.7]}}}, "in_rev-vdW-DF2": {"apart": {"Hf(N(CH3)2)2(NH2)(Cp)*": "Hf to 4 Hf and 1 N; N to 1 Hf (×3)", "Hf(N(CH3)2)2Cp(NH)*": "Hf to 4 Hf and 1 N; N to 1 Hf (×3)", "H*": "H to 1 Hf"}, "along_the_path": {"before": {"eV_against_the_top_on_the_structures_mesh": -0.63, "parting_N30–H32_Å": 1.03, "bonded": "Hf to 4 Hf and 1 N; N to 1 Hf (×3)"}, "top": {"eV_against_the_top_on_the_structures_mesh": 0.0, "parting_N30–H32_Å": 1.33, "bonded": "Hf to 4 Hf and 1 N; N to 1 Hf (×3)"}, "after": {"eV_against_the_top_on_the_structures_mesh": -2.02, "parting_N30–H32_Å": 2.91, "bonded": "Hf to 4 Hf and 1 N; N to 1 Hf (×3); H to 1 Hf"}}, "at_the_top": {"bonds_to_the_slab_Å": {"Hf1–N(s)": [2.5], "Hf1–Hf(s)": [3.46, 3.47, 3.47, 3.53], "N6–Hf(s)": [2.3], "N15–Hf(s)": [2.27], "N30–Hf(s)": [2.16]}, "own_bonds_Å": {"Hf1–N6": 2.35, "C2–N6": 1.47, "N6–C7": 1.47, "Hf1–N15": 2.48, "C11–N15": 1.47, "N15–C16": 1.47, "Hf1–C20": 2.55, "Hf1–C22": 2.57, "C20–C22": 1.42, "Hf1–C24": 2.56, "C22–C24": 1.41, "Hf1–C26": 2.54, "C24–C26": 1.42, "Hf1–C28": 2.54, "C20–C28": 1.42, "C26–C28": 1.42, "Hf1–N30": 2.1, "Hf1–H32": 2.04, "N30–H32": 1.33}, "bader_charge_e": -1.04, "bader_charges_e": {"Hf1": 2.01, "C2": 0.3, "N6": -1.2, "C7": 0.3, "C11": 0.32, "N15": -1.19, "C16": 0.3, "C20": -0.15, "C22": -0.13, "C24": -0.12, "C26": -0.16, "C28": -0.15, "N30": -1.29}, "work_function_eV": {"clean": 2.87, "with_it": 2.79}, "d_band_centre_of_the_bonded_atoms_when_clean_eV": 1.44, "largest_move_of_a_slab_atom_Å": 0.15, "wavenumbers_cm-1": "1369i 44 65 76 82 99 113 120 136 155 182 184 204 222 230 237 238 244 256 257 262 286 317 327 387 423 444 481 490 500 548 594 599 620 771 781 793 807 833 838 876 888 891 896 1005 1009 1013 1018 1052 1058 1062 1064 1076 1083 1091 1106 1113 1133 1183 1190 1250 1352 1353 1364 1368 1374 1380 1390 1409 1413 1421 1429 1433 1433 1437 1445 1451 1472 2646 2753 2854 2857 2886 2889 2893 2894 2989 3018 3031 3035 3126 3135 3146 3155 3167 3408", "structure_Å": "Hf1 0.00 0.00 2.62; C2 -3.23 0.91 2.86; H3 -3.58 -0.02 2.40; H4 -3.99 1.70 2.65; H5 -3.21 0.76 3.96; N6 -1.93 1.32 2.31; C7 -1.68 2.67 2.85; H8 -0.70 3.04 2.55; H9 -2.47 3.37 2.48; H10 -1.76 2.68 3.96; C11 -0.33 -3.30 2.71; H12 -0.70 -4.26 2.26; H13 0.72 -3.16 2.44; H14 -0.41 -3.47 3.80; N15 -1.14 -2.17 2.26; C16 -2.50 -2.42 2.78; H17 -2.57 -2.27 3.88; H18 -2.80 -3.46 2.57; H19 -3.23 -1.75 2.31; C20 -0.62 0.31 5.07; H21 -1.59 0.72 5.32; C22 0.57 1.06 4.89; H23 0.65 2.14 4.92; C24 1.62 0.15 4.60; H25 2.65 0.41 4.38; C26 1.08 -1.16 4.60; H27 1.64 -2.07 4.43; C28 -0.30 -1.06 4.90; H29 -0.99 -1.88 5.03; N30 1.32 1.54 2.09; H31 1.93 2.02 2.75; H32 1.88 0.35 1.90; Hf(s) -1.94 1.21 0.01; Hf(s) 1.20 2.03 -0.01; Hf(s) -1.16 -1.94 0.00; Hf(s) 1.98 -1.15 0.01; N(s) -0.01 0.03 0.12"}}, "notes": ["Whatever has over nine atoms other than H is in a wider cell than the rest. Each energy is taken against its own cell's clean slab."], "run_times": ["a search for a fragment's poses with the learned potential PET-MAD (152 atoms): 1,503 s on 16 vCPUs (Intel Xeon).", "a search for a step's saddles with the learned potential PET-MAD (152 atoms): 1,637 s on 16 vCPUs (Intel Xeon).", "rev-vdW-DF2 search for a saddle and its ends in our DFT code, with the learned potential PET-MAD choosing the steps (152 atoms): 2,208 s on 16 vCPUs (AMD EPYC).", "rev-vdW-DF2 relaxation of a slab in our DFT code (120 atoms): 125 s on 16 vCPUs (AMD EPYC).", "a run of our DFT code that needed more memory, 2 runs (120 to 152 atoms): 422 to 1,107 s each on 16 vCPUs (Intel Xeon).", "rev-vdW-DF2 single point on a slab in our DFT code, with a search for lower electronic states, 2 runs (120 to 152 atoms): 928 to 934 s each on 32 vCPUs (AMD EPYC, Intel Xeon).", "r²SCAN+rVV10 single point on a slab in our DFT code, with a search for lower electronic states, 2 runs (120 to 152 atoms): 572 to 899 s each on 16 vCPUs (AMD EPYC, Intel Xeon).", "optB88-vdW single point on a slab in our DFT code, with a search for lower electronic states, 2 runs (120 to 152 atoms): 219 to 225 s each on 16 vCPUs (AMD EPYC).", "RPBE single point on a slab in our DFT code, with a search for lower electronic states, 2 runs (120 to 152 atoms): 162 to 506 s each on 16 vCPUs (AMD EPYC, Intel Xeon).", "rev-vdW-DF2 single point on a slab in our DFT code, with a search for lower electronic states (120 atoms): 70 s on 16 vCPUs (AMD EPYC).", "searches for saddles and their ends with a learned potential, and not DFT (152 atoms): 21 s on one shared H100.", "rev-vdW-DF2 force constants of an adsorbate by finite differences in our DFT code, 6 runs (152 atoms): 1,356 to 5,334 s each on 16 vCPUs (AMD EPYC, Intel Xeon)."]}